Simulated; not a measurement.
{"subject": "cubic SrTiO₃ with Ta on 3.7% of the Ti sites (6.2×10²⁰ cm⁻³)", "series": ["Dopants on 3.7% of the Ti sites of cubic SrTiO₃ (6.2×10²⁰ cm⁻³)", "Ta on Ti in cubic SrTiO₃"], "host": {"name": "cubic SrTiO₃", "space_group": "Pm-3m", "conventional_vectors_ang": {"a": [3.907, 0.0, 0.0], "b": [0.0, 3.907, 0.0], "c": [0.0, 0.0, 3.907]}, "about": "Its lattice was relaxed beforehand in our DFT code, with r²SCAN. It's kept cubic, as at room temperature, though its octahedra would turn at 0 K.", "conduction_edge_at": "Γ", "valence_edge_at": "R"}, "cell": {"about": "One neutral dopant in a periodic cell with the undoped lattice, so the dopants form an ordered array, all of them substitutional, with no pairs, clusters or compensating defects. It doesn't show whether so much can be dissolved, or how much of it would be active in a real sample. In particular, one neutral dopant can't form a negative DX centre by taking another's electron.", "formula": "Sr27Ti26O81Ta", "nearest_dopants_apart_ang": 11.7, "vectors_ang": [[11.72, 0.0, 0.0], [0.0, 11.72, 0.0], [0.0, 0.0, 11.72]]}, "structure": {"method": "r²SCAN in VASP 6.6.1 (our patched build), on a k-mesh of 3×3×3, through Γ, with our own optimiser. PBEsol first relaxed 6 starts with no symmetry in a cell of 80 atoms: the dopant on its site, with its neighbours moved out or in, with a bond broken in either of two ways, and shaken. r²SCAN then relaxed the lowest few there, each with the symmetry that it nearly had, and the best once more with no symmetry and a bond stretched. The lowest, and up to three others that might be lower at this concentration, were then relaxed in this cell. A form with less symmetry is taken only if it's lower by about 0.03 eV. In r²SCAN, a dopant whose valence differs from the replaced atom's began with a moment, and unless one is given lost it, or was lower without it. A hybrid's own relaxation, which wasn't run, might trap a carrier that this leaves free.", "site": "Ti site, beside 6 O", "point_group": "m-3m", "keeps_the_site's_symmetry": true, "dopant's_move_ang": 0.0, "bonds_ang": ["O 1.964", "O 1.964", "O 1.964", "O 1.964", "O 1.964", "O 1.964"], "the_replaced_atom's_bonds_ang": ["O 1.953", "O 1.953", "O 1.953", "O 1.953", "O 1.953", "O 1.953"], "atoms_near_the_dopant_ang": ["Ta 0.000 0.000 0.000", "O -1.963 0.000 0.000", "O 0.000 -1.963 0.000", "O 0.000 0.000 -1.963", "O 0.000 0.000 1.964", "O 0.000 1.964 0.000", "O 1.964 0.000 0.000", "Sr -1.991 -1.991 -1.991", "Sr -1.991 -1.991 1.991", "Sr -1.991 1.991 -1.991", "Sr -1.991 1.991 1.991", "Sr 1.991 -1.991 -1.991", "Sr 1.991 -1.991 1.991", "Sr 1.991 1.991 -1.991", "Sr 1.991 1.991 1.991", "Ti 0.000 0.000 3.937", "Ti 0.000 0.000 -3.937", "Ti 0.000 3.937 0.000", "Ti 0.000 -3.937 0.000", "Ti 3.937 0.000 0.000", "Ti -3.937 0.000 0.000"], "notes": ["Some starts went lower by distorting the host throughout the cell, and those forms weren't taken."]}, "lattice_strain": {"method": "r²SCAN in VASP 6.6.1 (our patched build): the doped cell's stress, less the undoped cell's and corrected for the plane waves' cutoff and the forces left on its atoms, over the host's stiffness. This is the strain that would free the cell, to first order, averaged over the dopant's orientations. It includes the free carriers' own effect. The bands below are at the undoped lattice, and the gap's further change is the undoped host's under this strain, in r²SCAN.", "known_error": "Against measured lattices, for 17 dopants in Si, Ge, diamond, GaAs, GaSb and two oxides, the median error in the strain over the dopants' density was 0.25 Å³, or 9%, with every sign right, which passed our check. In those oxides, Nb's in SrTiO₃ was 1% too large, and Sn's in In₂O₃ 37% too small. It has no layered host.", "mean_linear_strain_percent": 0.14, "linear_strain_over_the_dopants'_density_ang3": 2.25, "gap's_further_change_eV": -0.009}, "bands": {"method": "Each method is a self-consistent run in VASP 6.6.1 (our patched build) on the structure above, with a Gaussian smearing of 0.08 eV and no spin–orbit coupling. Our own script unfolds its orbitals by projecting them on the host's Bloch states. A doped cell's band edge is where most of the weight of the host's edge state has gone, so the dopant's own states may lie in the gap beyond it. Where the dopant splits degenerate states, an edge or valley is the mean of those that fold onto one k-point of the cell. Changes are from the same cell with no dopant, and an edge's own shift is against the mean potential at the cores of the host's atoms beyond the dopant's neighbours. A share on an atom is that of the weight within all the atoms' spheres. Carriers count as free where over half of their orbital (or 35%, if that gives a whole number of them) lies on the host's few states nearest the edge, or nearly all on its nearest dozen, and the edge itself holds some. Two filled orbitals that share one such state evenly count as one. The plane waves reach 430 eV, with the PAW files O_GW, Sr_sv, Ta_pv and Ti_sv. The undoped host's Fermi surface for that many carriers comes from fine k-meshes of its primitive cell, in the same method, at 0 K, and gives the rigid bands' values. The unfolded band's shift and slope at 4 pairs of k-points then give the values with the dopant, and those with the same carriers in a uniform background in its place. Those points lie away from the array's Bragg planes, on HSE06's surface for the nearest of 0.5, 1, 2 or 3 carriers in the cell. An ordered array also slows an orbital just by mixing in the host's states that it folds nearby, as a random alloy wouldn't. So the slope is divided by that which the same mixture of up to 14 of the nearest would have in the rigid bands. The Fermi level and the edges keep the array's repulsion between those states, except among nearly level ones, whose mean is taken. The optical mass is ne²/ε₀ωp², with ωp unscreened, so a measured plasma edge lies lower by about √ε∞. It has no enhancement by phonons. None of these functionals has the carriers' dynamical screening, which narrows a real doped crystal's gap, and only the hybrid has part of their exchange. The array folds host states near the conduction edge onto each other, and the dopant's self-consistent potential mixes them. The scattering potential is the root-mean-square matrix element between those that first become nearly level, about 0.04 eV from the edge and 0.54 Å⁻¹ apart, times the cell's volume. Where a second band is nearly level at the same wavevector, the mean includes the element with it too, which may be zero by symmetry. In the Born approximation the rate of scattering between them goes as its square. It isn't a mobility, and says nothing of scattering between other states. It's left out where the dopant mixes them strongly with further levels.", "known_error": "The masses missed our check against measured plasma energies: for 10 pairs of host and dopant, HSE06's median error was 32%, and the meta-GGAs' 19 to 34%. In HSE06, Mo in In₂O₃ got no mass, and counts as a miss. P in Ge was within 1%, Sn in In₂O₃ about 10% too light, C in GaAs 45% too heavy, and Nb in SrTiO₃ 65% too light. Two labs' masses for Al in ZnO themselves differ by a factor of 1.8. The rise of the absorption edge, or of the Fermi level over the valence edge, missed our check: for 10 donors in oxides and GaN, HSE06's was always above the measured one, by a median of 0.24 eV, or 82%, and the meta-GGAs' by 0.23 to 0.29 eV. It had the right order in 39 of the 41 pairs of one lab's samples that differ by over 0.05 eV. The gap's narrowing by carriers missed our check: for Si in β-Ga₂O₃ and Zn in GaAs, HSE06 gave only about 12% of that inferred from measurements, and the meta-GGAs about 5%. In our tests on F in ZnO and Al in Si, a cutoff of 620 eV with finer grids moved the meta-GGAs' change of gap, Fermi level and mass by at most 1%. For Al in 54 atoms of Si, a finer k-mesh moved HSE06's by 3%, 1% and under 1%. The array's shape matters. For 147 dopants in two shapes of cell, scaled to one concentration, r²SCAN's change of gap differed by a median of 0.012 eV (28% of it), and for one in ten by over 0.04 eV, or more than its own size. Between two shapes of cell, for 120 donors and acceptors in r²SCAN, the dopant's effect on the Fermi level differed by a median of 0.006 eV (2% of its depth), and for one in ten by over 0.04 eV (9%). Its effect on the mass differed by under 4% of the mass for nine in ten.", "r²SCAN, a meta-GGA": {"k_mesh": "4×4×4, shifted off Γ", "spin": "It was run without spin.", "outcome": "Each dopant gives 1 free electron to the host's conduction band, or 6.2×10²⁰ cm⁻³.", "undoped_gap_eV": 2.279, "gap_change_eV": 0.074, "conduction_edge": {"shift_eV": 0.029, "weight_kept_percent": 99, "on_the_dopant_percent": 2.1}, "valence_edge": {"shift_eV": -0.046, "weight_kept_percent": 100, "on_the_dopant_percent": 0.0, "split_between": [{"shift_eV": -0.148, "weight_percent": 10}, {"shift_eV": -0.034, "weight_percent": 89}]}, "free_electrons": {"with_the_dopant": {"fermi_level_above_the_conduction_edge_eV": 0.113, "fermi_level_above_the_valence_edge_eV": 2.467, "optical_mass_in_electron_masses": 0.708, "unscreened_plasma_energy_eV": 1.1}, "undoped_in_a_uniform_background": {"gap_change_eV": 0.052, "fermi_level_above_the_conduction_edge_eV": 0.112, "optical_mass_in_electron_masses": 0.714, "unscreened_plasma_energy_eV": 1.1}, "undoped_with_rigid_bands": {"fermi_level_above_the_conduction_edge_eV": 0.112, "optical_mass_in_electron_masses": 0.711, "unscreened_plasma_energy_eV": 1.1, "states_at_the_fermi_level_per_eV_cm3": 9.3e+21}, "rigid_bands'_change_with_spin_orbit_coupling": {"fermi_level's_depth_eV": 0.009, "optical_mass_percent": 2}}, "band_at_the_fermi_surface": {"slope_over_the_undoped_band's": 1.01, "at_each_pair_of_k_points": [1.0, 1.01, 1.01, 1.01], "with_only_the_seven_nearest_put_down_to_the_array": 1.01, "with_the_array's_own_slowing": 1.0, "weight_kept_percent": 99, "on_the_dopant_percent": 1.9, "mostly_in_its_shell": "d", "on_the_replaced_atom_when_undoped_percent": 3.6}, "scattering_potential_for_electrons_eV_ang3": 8.0}, "TASK, a meta-GGA made for band gaps": {"k_mesh": "4×4×4, shifted off Γ", "spin": "It was run without spin.", "outcome": "Each dopant gives 1 free electron to the host's conduction band, or 6.2×10²⁰ cm⁻³.", "undoped_gap_eV": 2.708, "gap_change_eV": 0.086, "conduction_edge": {"shift_eV": 0.037, "weight_kept_percent": 99, "on_the_dopant_percent": 2.0}, "valence_edge": {"shift_eV": -0.049, "weight_kept_percent": 100, "on_the_dopant_percent": 0.0, "split_between": [{"shift_eV": -0.153, "weight_percent": 13}, {"shift_eV": -0.034, "weight_percent": 87}]}, "free_electrons": {"with_the_dopant": {"fermi_level_above_the_conduction_edge_eV": 0.105, "fermi_level_above_the_valence_edge_eV": 2.899, "optical_mass_in_electron_masses": 0.735, "unscreened_plasma_energy_eV": 1.08}, "undoped_in_a_uniform_background": {"gap_change_eV": 0.059, "fermi_level_above_the_conduction_edge_eV": 0.103, "optical_mass_in_electron_masses": 0.742, "unscreened_plasma_energy_eV": 1.07}, "undoped_with_rigid_bands": {"fermi_level_above_the_conduction_edge_eV": 0.102, "optical_mass_in_electron_masses": 0.744, "unscreened_plasma_energy_eV": 1.07, "states_at_the_fermi_level_per_eV_cm3": 1e+22}}, "band_at_the_fermi_surface": {"slope_over_the_undoped_band's": 1.01, "at_each_pair_of_k_points": [1.0, 1.03, 1.03, 0.99], "with_only_the_seven_nearest_put_down_to_the_array": 1.01, "with_the_array's_own_slowing": 1.01, "weight_kept_percent": 100, "on_the_dopant_percent": 1.7, "mostly_in_its_shell": "d", "on_the_replaced_atom_when_undoped_percent": 3.6}, "scattering_potential_for_electrons_eV_ang3": 5.0}, "LAK, a meta-GGA made for gaps and bonding": {"k_mesh": "4×4×4, shifted off Γ", "spin": "It was run without spin.", "outcome": "Each dopant gives 1 free electron to the host's conduction band, or 6.2×10²⁰ cm⁻³.", "undoped_gap_eV": 2.488, "gap_change_eV": 0.078, "conduction_edge": {"shift_eV": 0.031, "weight_kept_percent": 99, "on_the_dopant_percent": 2.0}, "valence_edge": {"shift_eV": -0.047, "weight_kept_percent": 100, "on_the_dopant_percent": 0.0, "split_between": [{"shift_eV": -0.152, "weight_percent": 11}, {"shift_eV": -0.034, "weight_percent": 89}]}, "free_electrons": {"with_the_dopant": {"fermi_level_above_the_conduction_edge_eV": 0.11, "fermi_level_above_the_valence_edge_eV": 2.675, "optical_mass_in_electron_masses": 0.741, "unscreened_plasma_energy_eV": 1.08}, "undoped_in_a_uniform_background": {"gap_change_eV": 0.053, "fermi_level_above_the_conduction_edge_eV": 0.109, "optical_mass_in_electron_masses": 0.747, "unscreened_plasma_energy_eV": 1.07}, "undoped_with_rigid_bands": {"fermi_level_above_the_conduction_edge_eV": 0.108, "optical_mass_in_electron_masses": 0.745, "unscreened_plasma_energy_eV": 1.07, "states_at_the_fermi_level_per_eV_cm3": 9.5e+21}}, "band_at_the_fermi_surface": {"slope_over_the_undoped_band's": 1.01, "at_each_pair_of_k_points": [1.01, 1.01, 1.01, 1.01], "with_only_the_seven_nearest_put_down_to_the_array": 1.01, "with_the_array's_own_slowing": 1.0, "weight_kept_percent": 99, "on_the_dopant_percent": 1.8, "mostly_in_its_shell": "d", "on_the_replaced_atom_when_undoped_percent": 3.6}, "scattering_potential_for_electrons_eV_ang3": 7.0}, "no_result": {"HSE06": "It wasn't run in this cell."}, "agreement": "The methods agree on the number of free carriers. At the undoped lattice the gap widens in r²SCAN, TASK and LAK. Against the rigid bands', the optical mass changes by no more than 8% in r²SCAN, TASK and LAK."}, "run_times": ["PBEsol relaxation of a doped cell in VASP, 6 runs (80 atoms): 466 to 1,571 s each on 16 vCPUs (AMD EPYC, Intel Xeon).", "r²SCAN relaxation of a doped cell in VASP, 4 runs (80 to 135 atoms): 917 to 9,262 s each on 32 vCPUs (AMD EPYC, Intel Xeon).", "r²SCAN bands of the doped cell in VASP (135 atoms): 1,258 s on 32 vCPUs (Intel Xeon).", "r²SCAN stress of the doped cell in VASP (135 atoms): 960 s on 32 vCPUs (AMD EPYC).", "r²SCAN stress of the undoped cell in VASP (135 atoms): 1,156 s on 32 vCPUs (AMD EPYC).", "r²SCAN bands of the undoped cell in VASP (135 atoms): 1,382 s on 32 vCPUs (AMD EPYC).", "r²SCAN bands of the undoped cell with carriers in a uniform background in VASP (135 atoms): 2,423 s on 32 vCPUs (Intel Xeon).", "TASK bands of the doped cell in VASP (135 atoms): 1,558 s on 32 vCPUs (Intel Xeon).", "TASK bands of the undoped cell in VASP (135 atoms): 2,376 s on 32 vCPUs (AMD EPYC).", "TASK bands of the undoped cell with carriers in a uniform background in VASP (135 atoms): 2,158 s on 32 vCPUs (AMD EPYC).", "LAK bands of the doped cell in VASP (135 atoms): 1,316 s on 32 vCPUs (AMD EPYC).", "LAK bands of the undoped cell in VASP (135 atoms): 1,164 s on 32 vCPUs (AMD EPYC).", "LAK bands of the undoped cell with carriers in a uniform background in VASP (135 atoms): 1,517 s on 32 vCPUs (AMD EPYC)."]}